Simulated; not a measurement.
{"formula": "Ba2Zn5Si3", "space_group": "P4mm", "property": "orbital make-up of the electronic states", "method": {"name": "r²SCAN, with Löwdin's projections of the states", "program": "our DFT code", "known_error": "In our tests on 61 crystals, our DFT code and VASP agreed within 0.05 eV on a centre and 1 point on a share nine times in ten, but another choice of orbitals often changes a share by 10 to 60% of itself, and typically moves a centre by 0.1 eV, or by 0.3 for an early metal's d and 0.7 for a metal's p."}, "notes": ["Our DFT code projects the states on free atoms' orbitals, made orthogonal by Löwdin's method, and our own script averages over energy, so counts and shares are approximate.", "A shell's centre is the mean energy of the middle 80% of its filled states, over all its element's atoms, and its marks are the means around their 10% and 90% points. Its count includes its share of the bonds, so a formally empty shell has one too.", "In our tests against measurement (in arXiv:1505.05245 and arXiv:2007.11150), r²SCAN put the d states of Zn and Cd 1.6 to 3.2 eV too high.", "Energies are from the Fermi level, and states are counted down to −17 eV. A shell may have gaps between its marks, so its centre is a mean and needn't be a level. Weight in a distant band can pull a mark far out, and the centre too.", "Densities of states are of both spins, and are converged to about 5%, except beside narrow peaks and in dips. Those at the Fermi level are averaged over about 0.1 eV, so beside a steep edge they take in its tail.", "The rest of the states lies in shells that aren't named, such as most elements' outer s, or in no orbital, as between the atoms. Most metals' empty p shells aren't projected on, so their neighbours' counts and shares take in part of that weight.", "The empty d shell of Ba is projected on for the shares, and not for the counts.", "The d shell of Ba is wide enough to take in part of the neighbours' states, so its weight at the Fermi level can be too high.", "These states are calculated without spin–orbit coupling, which would split Ba 5p."], "values": {"filled_shells": {"Ba 5p": {"electrons_per_atom": 6.0, "centre_eV": -13.27, "lower_mark_eV": -13.5, "upper_mark_eV": -11.9}, "Zn 3d": {"electrons_per_atom": 10.0, "centre_eV": -7.37, "lower_mark_eV": -7.7, "upper_mark_eV": -6.9}, "Si 3p": {"electrons_per_atom": 3.9, "centre_eV": -2.59, "lower_mark_eV": -6.6, "upper_mark_eV": -0.6}}, "states_at_the_fermi_level_per_eV_per_atom": 0.26, "mean_states_per_eV_per_atom_in_ranges_from_the_fermi_level": {"−1.5 to 0 eV": 0.42, "−0.3 to 0 eV": 0.35, "0 to 0.3 eV": 0.24, "0 to 1.5 eV": 0.23}, "shares_at_the_fermi_level_percent": {"Si 3p": 39, "Ba 5d": 25, "Zn 3d": 2, "the rest": 34}, "states_at_the_fermi_level_per_eV_per_atom_of_its_element": {"Ba 5d": 0.33, "Zn 3d": 0.01, "Si 3p": 0.34}}, "structure": {"cell": {"a": 4.414, "c": 10.62}, "sites": [["Ba", "1a", 0, 0, 0], ["Ba", "1b", 0.5, 0.5, 0.4884], ["Zn", "1a", 0, 0, 0.6145], ["Zn", "2c", 0.5, 0, 0.2421], ["Zn", "2c", 0.5, 0, 0.7492], ["Si", "1a", 0, 0, 0.3703], ["Si", "1b", 0.5, 0.5, 0.1138], ["Si", "1b", 0.5, 0.5, 0.8785]], "relaxed_in": "r²SCAN", "starting_structure": "a guess, made by putting other elements into another crystal's structure, and relaxing or resizing it with learned potentials"}, "ground_state": {"method": "r²SCAN", "program": "our DFT code", "energy_above_hull_meV_per_atom": 31, "magnetic_order": "none"}, "notes_on_the_results": {"notes": ["Within 1.5 eV of the Fermi level the density of states, per eV and atom and averaged over about 0.1 eV, is highest (0.51) at the lower end of that range. Within 1.5 eV of the Fermi level it is lowest (0.16) at +0.45 eV."]}, "run_times": {"this_property": ["Our DFT code, r²SCAN single point with density of states, 2 runs (10 atoms, 256 k-points, 1,575-point k-mesh for the density of states): 20 to 29 s each on 16 vCPUs (AMD EPYC).", "Of these, the runs added for the analysis of the shells (methods run: r²SCAN) used 7.7 vCPU-minutes.", "Of these, the runs added for the analysis of the Fermi level (methods run: r²SCAN) used 5.3 vCPU-minutes.", "A calculation may also rest on runs that weren't added for it."]}}